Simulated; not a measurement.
{"formula": "Ca3La2Si4", "space_group": "Pnma", "property": "relaxed structure and formation energy", "method": {"name": "r²SCAN", "program": "dft", "known_error": "On alloys and other crystals with few anions or none in our tests, it missed measured formation enthalpies by 0.05 eV per atom and volumes by 1.5% on average. Its competing phases and elements may have used any of our builds. Put on one zero, their energies agreed within 0.13 meV per atom in nine of ten, but about one magnetic run in fifty ended in another state."}, "notes": ["A learned potential took the relaxation's first steps, and DFT finished it. No distortion of lower symmetry was looked for, except any that an order of spins or orbitals brings, so the crystal may be unstable against one.", "The hull is built from a list of measured and predicted phases of these elements, in the same method. Most of those were relaxed by a learned potential and then loosely by DFT, which in a few left the potential's cell as it was.", "A label such as Ca1 counts that element's sites, in the structure's order.", "The formation energy is relative to fcc Ca, double hcp La and diamond Si."], "caution": "Some of these results are doubtful; see the notes after them.", "values": {"formation_energy_eV_per_atom": -0.726, "energy_above_hull_meV_per_atom": 0, "cohesive_energy_eV_per_atom": 4.37, "band_gap_eV": 0.25, "gap_is_direct": false, "least_direct_gap_eV": 0.3, "density_g_per_cm3": 3.59, "volume_Å3_per_atom": 26.21, "magnetic_order": "none", "dimensions_of_bonding": 3, "is_polar": false, "nearest_neighbours_Å": {"Si–Si": 2.43, "Ca–Si": 2.99, "La–Si": 3.17}, "neighbours": {"Ca1": "6 Si at 3.02 to 3.39 Å, 4 Ca (2 at 3.48 and 2 at 3.49 Å) and 4 La (2 at 3.68 and 2 at 3.72 Å)", "Ca2": "6 Si at 2.99 to 3.18 Å, 2 Ca at 3.48 and 3.49 Å and 4 La at 3.93 to 4.16 Å [3 more Ca at 3.94 to 3.97 Å]", "La": "7 Si (6 at 3.17 to 3.24 and 1 at 3.90 Å), 6 Ca at 3.68 to 4.16 Å and 2 La at 3.95 Å", "Si1": "1 Si at 2.43 Å, 6 Ca at 3.02 to 3.39 Å and 2 La at 3.24 Å", "Si2": "1 Si at 2.43 Å, 4 Ca (1 at 3.14, 1 at 3.16 and 2 at 3.18 Å) and 4 La (2 at 3.20 and 2 at 3.23 Å)", "Si3": "1 Si at 2.46 Å, 4 Ca at 2.99 to 3.26 Å and 4 La (3 at 3.17 to 3.24 and 1 at 3.90 Å)"}, "lowest_mixture_of_other_formulas": [{"formula": "CaLa2Si2", "space_group": "P4/mbm", "share_of_atoms": 0.556, "formation_energy_eV_per_atom": -0.751, "structure_is_by_analogy": true}, {"formula": "CaSi", "space_group": "Cmcm", "share_of_atoms": 0.444, "formation_energy_eV_per_atom": -0.609, "structure_is_from": "the Materials Project"}], "energy_above_that_mixture_meV_per_atom": -38}, "structure": {"cell": {"a": 7.629, "b": 15.378, "c": 8.042}, "sites": [["Ca", "4c", 0.1409, 0.25, -0.0023], ["Ca", "8d", 0.1835, 0.6218, 0.1814], ["La", "8d", 0.0322, 0.5997, 0.6867], ["Si", "4c", 0.0255, 0.25, 0.5907], ["Si", "4c", 0.2507, 0.25, 0.3767], ["Si", "8d", 0.1389, 0.0382, 0.9743]], "relaxed_in": "r²SCAN", "before_relaxation": {"source": "a guess, made by putting other elements into another crystal's structure, and relaxing or resizing it with learned potentials", "space_group": "Pnma", "cell": {"a": 7.613, "b": 15.369, "c": 7.976}, "sites": [["Ca", "4c", 0.1434, 0.25, 0.0013], ["Ca", "8d", 0.1827, 0.6223, 0.1812], ["La", "8d", 0.031, 0.5994, 0.6837], ["Si", "4c", 0.0282, 0.25, 0.5916], ["Si", "4c", 0.2548, 0.25, 0.3765], ["Si", "8d", 0.1407, 0.0367, 0.9759]]}}, "notes_on_the_results": {"notes": ["With a gap as narrow as this crystal's, r²SCAN can put the wrong valley lowest, as it does in Ge.", "Learned potentials relaxed some other structures of this formula and put them higher, and DFT didn't calculate them, so one may still be lower. The nearest is in space group P2_1/c, and is estimated to lie about 10 meV per atom higher.", "The relaxed crystal is itself among the listed phases, one built by analogy with a form of Pr₂Sc₃Si₄.", "No moments survive from a start with parallel spins.", "The band gap is indirect, from a point near k = (0.07, 0, 0.22) to a point near k = (0, 0.01, 0.41). At their nearest, the two edges' k-points lie 0.15 Å⁻¹ apart. The least direct gap lies at a point near k = (0.08, 0, 0.29). Here k is in the reciprocal axes of the conventional cell.", "In r²SCAN, a gap as narrow as this crystal's is often half the real one, or less."]}, "run_times": {"relaxation_and_ground_state": ["The learned potential PET-MAD, first guess at the structure, which DFT may not use (36 atoms): 15 s on 4 vCPUs (AMD EPYC).", "r²SCAN single point, 4 runs (36 atoms): from 24 s (18 k-points, spin-polarised, light settings) to 34 s (64 k-points) on 16 vCPUs (Intel Xeon), summing to 1.8 min.", "r²SCAN single point (36 atoms, 18 k-points, light settings): 28 s on 4 vCPUs (Intel Xeon).", "r²SCAN relaxation (36 atoms, 24 k-points, 6 steps): 34 s on 16 vCPUs (Intel Xeon).", "r²SCAN single point with band energies, 3 runs (36 atoms, 24 k-points): from 31 s (bands at 58 k-points) to 61 s (bands at 43 k-points) on 16 vCPUs, summing to 2.1 min.", "Together these used 74 vCPU-minutes."]}}